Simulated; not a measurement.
{"formula": "Ti4NbRh3", "space_group": "P4/mmm", "property": "optical response and colour of a metal", "method": {"name": "r²SCAN", "program": "dft", "known_error": "In our tests on 21 metals, its reflectance near 633 nm missed the measured one by 4 percentage points in the median, but by 19 to 28 in copper, TiN and AuAl₂, and in an earlier test by 38 in VN."}, "notes": ["The spectrum is that of independent particles, without local fields or spin–orbit coupling. The free electrons' damping isn't calculated, but taken as 0.1 eV. The transitions between bands are smeared by 0.1 eV, and their lifetimes, which would smooth peaks and dips, are left out.", "A reflectance is a flat surface's at normal incidence, and the colour is that of its mirror reflection in daylight. They and ε are means over polarisations. The film is free-standing and has that mean ε, and the sunlight is AM1.5G. The sphere is far smaller than the wavelength, and a value for a range is a mean over photon energy. The dip is the lowest clear local minimum from 390 to 750 nm, and its place is only rough.", "The lowest plasmon is taken as the first energy at which ε₁ rises through zero with an ε₂ under 2, or under 5 if that zero is sharp. The strongest peak of energy loss can lie far higher. Over 8 eV ε₁ often grazes zero, so the plasmon can be many eV wide, and another zero could have counted. Its energy hasn't been tested against measurement."], "values": {"unscreened_plasma_energy_of_free_electrons_eV": 4.04, "least_unscreened_plasma_energy_over_polarisations_eV": 2.35, "polarisation_of_plasmon_and_onset": "across c", "lowest_plasmon_eV": 11.03, "interband_onset_eV": null, "reflectance_percent": {"450 nm": 48, "550 nm": 50, "633 nm": 52, "650 nm": 54}, "permittivity_at_633_nm": {"ε1": 0.14, "ε2": 18}, "dip_in_reflectance": {"wavelength_nm": 480, "reflectance_percent": 47}, "interband_ε2": {"0.5 eV": 85, "0.75 eV": 60, "1 eV": 48, "1.25 eV": 37, "1.5 eV": 25, "2 eV": 18, "3 eV": 20, "5 eV": 12}, "colour_CIELAB": {"L*": 76, "a*": 2, "b*": 2, "C*": 3}, "sunlight_absorbed_by_an_opaque_piece_percent": 39, "daylight_through_a_10_nm_film_percent": 24, "width_of_hyperbolic_range_eV": 0.0, "absorption_of_a_small_sphere_in_water_um2_per_um3": {"400 to 700 nm": 12, "700 to 1350 nm": 4.5}, "mean_interband_ε2_from_800_to_2500_nm": 48}, "structure": {"cell": {"a": 3.135, "c": 12.49}, "sites": [["Ti", "2g", 0, 0, 0.1331], ["Ti", "2g", 0, 0, 0.3784], ["Nb", "1c", 0.5, 0.5, 0], ["Rh", "1d", 0.5, 0.5, 0.5], ["Rh", "2h", 0.5, 0.5, 0.2619]], "relaxed_in": "r²SCAN", "starting_structure": "a calculated one from the Alexandria database"}, "ground_state": {"method": "r²SCAN", "program": "dft", "energy_above_hull_meV_per_atom": 48, "magnetic_order": "none"}, "notes_on_the_results": {"notes": ["The free electrons' plasma energy is 4.04 eV (4.7 across c and 2.4 along c). The plasmon is given for light polarised across c, where the crystal conducts best. That polarisation's ε₁ first rises through zero at 2.01 eV, but with an ε₂ of 16 that is too damped to count as a plasmon. The lowest zero that is sharp, or has little loss, is the plasmon at 11.03 eV.", "Up to 8 eV, the mean ε₂ of the transitions between bands has a local peak of 24 at 3.4 eV. For light polarised across c, the ε₂ of the transitions between bands is already over 1 at 0.3 eV, the lowest energy that is looked at, so no onset is given. A clear window, in which it stays under 1 just above the plasmon, is looked for only where the plasmon lies under 5 eV.", "At 633 nm, by axis, ε is −1.2 + 16i across c and 2.8 + 23i along c. Depending on the polarisation, it reflects 52% across c and 54% along c, a contrast of 2 points.", "The absorption of a small sphere of it in water has no strong, clear peak between 0.5 and 5 eV, but rises to 40 μm² per μm³ by 5 eV. The sphere's plasmon needs ε₁ near −3.5 and a small ε₂.", "From 0.97 eV to 1.26 eV, ε₁ is negative for one polarisation and positive for another, and that is the widest of several such stretches. But to count as hyperbolic it has to be larger in size than ε₂ in both, and no such range is 0.05 eV wide. Within that stretch it comes nearest at 1.16 eV, where ε is −23 + 42i across c and 3.1 + 45i along c."]}, "run_times": {"this_property": ["r²SCAN single point with independent-particle optics (8 atoms, 484 k-points, 242-point k-mesh for the optics, 137 bands, k·p interpolation between the k-points): 76 s on 4 vCPUs (AMD EPYC)."]}}